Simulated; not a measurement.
{"property": "how strain changes a hop's barrier", "host": "θ-Al2O3", "formula": "Al2O3", "defect": "an interstitial Au", "symbol": "Au_i", "method": "Plane-wave PAW DFT, in a supercell of 190 sites with one k-point away from Γ, Gaussian smearing of 0.01 eV and no symmetry, at 0 K and without vibrations, dispersion or spin–orbit coupling. The starts are the lowest form and the highest saddle of the lowest path for long-range travel that a search with elastic bands had found in r²SCAN, without strain and with an older build. r²SCAN relaxed the atoms to 0.005 eV/Å without strain, and to 0.01 at each strain of the series. The saddle, to twice those forces, came from a minimum-mode search that tested its curvature and order once but not its ends, and was mostly followed by relaxations across that mode and our own Newton steps along it. HSE06 and PBEsol each moved the atoms again, without strain. Each method has its own lattice and elastic constants, and its cutoff's middle is 570 eV in r²SCAN, 510 eV in HSE06 and 510 eV in PBEsol. Each relaxed cell was searched for lower electronic states. A strained one starts from the unstrained structure and magnetic order, so another form may come lower under strain. Dipoles come from the stress less the perfect supercell's, averaged over the defect's own symmetry. Charged formation energies have Kumagai and Oba's correction, with r²SCAN's static permittivity and its slope in the strain. Their dipoles take the band edge's own slope, in place of the program's estimated offset. A barrier is a plain difference of energies.", "known_error": "This kind missed its check against measurements. The main methods missed five measured migration volumes, all small, by 93% of their mean size on average. Only one was in a host with a gap, germanium, where r²SCAN has the right sign but over twice the size. No saddle's anisotropy was checked. A migration volume can depend on the supercell's size, mostly in oxides and Ge. In r²SCAN a larger supercell changed 13 of 77 migration volumes by over 10% and 0.5 Å³, with a median of 19% among those. Ten of them were among the 32 in oxides, and two among the five in Ge.", "definitions": "Strain and stress are positive in tension. The conventional cell's a lies along x and its b in the plane of x and y, and tensors are listed as xx, yy, zz, yz, xz and xy. The elastic dipole is minus the formation energy's slope in the strain, with the atoms' chemical potentials fixed. The relaxation volume is that energy's slope in the pressure, where 1 Å³ is 6.24 meV/GPa. It's the crystal's change of volume at a fixed number of sites. An atom's listed neighbours are only its nearest, and may leave out bonds that are over about a tenth longer. A charged defect's values depend on where its electrons go, and have the Fermi level tied to the valence band's top unless they name the conduction band. Where a strain splits either edge, dipoles and slopes take its mean. The barrier is the saddle's energy over the lowest form's, which needn't lie beside it, and leaves out the defect's formation. The migration dipole is the saddle's less the mean over the lowest form's orientations, and a positive migration volume means that pressure raises the barrier. Under biaxial strain the crystal is a film on the named plane with a free face, and under uniaxial stress a bar along the named direction with free sides, both by linear elasticity.", "notes": ["Another saddle on the path lay within 0.15 eV of this one, and could become the highest under strain.", "This charge needn't be the stable one at a given Fermi level.", "Without strain, one such path runs only along one line, or any equivalent one, and the search found none as low that spreads further."], "host_crystal": {"space_group": "C2/m", "a_b_c_Å": {"r²SCAN": [11.809, 2.91, 5.621], "HSE06": [11.802, 2.908, 5.615], "PBEsol": [11.814, 2.919, 5.635]}, "β_in_r²SCAN_degrees": 104.1, "volume_per_atom_Å3": {"r²SCAN": 9.37, "HSE06": 9.35, "PBEsol": 9.42}, "bulk_modulus_GPa": {"r²SCAN": 203, "HSE06": 203, "PBEsol": 190}, "elastic_constants_in_r²SCAN_GPa": {"C11": 298, "C12": 123, "C13": 147, "C15": -30, "C22": 428, "C23": 71, "C25": 16, "C33": 444, "C35": 17, "C44": 83, "C46": 23, "C55": 113, "C66": 133}, "band_gap_eV": {"r²SCAN": 5.57, "HSE06": 6.6, "PBEsol": 4.55}, "gap_under_pressure_meV_per_GPa": {"r²SCAN": 44.9, "HSE06": 45.4, "PBEsol": 44.9}}, "lowest_form": {"charge": 1, "net_spin_μB": 0, "structure_in_r²SCAN": {"point_group_within_0.1_Å": "-1", "in_words": "One Au lies between the sites, with 2 O at 1.95 Å, 2 Al at 2.43 Å and 2 Al at 2.65 Å. One O has 2 Al at 1.87 to 1.89 Å, 1 Au at 1.95 Å and 1 Al at 2.16 Å, and lies 0.49 Å from a site of O, which in the perfect crystal has 3 neighbours at a mean 1.83 Å. The host's other largest moves are O by 0.49 Å, Al by 0.36 Å and Al by 0.36 Å.", "nearest_atoms_Å": ["O 0.83 0.43 -0.26", "Au -0.83 -0.43 0.26", "Al 0.77 1.82 -1.50", "Al 1.02 0.36 1.62", "O -2.50 -1.30 0.78", "Al 0.86 -1.25 -1.61", "Al -2.69 -1.23 -1.10", "Al -2.52 0.39 2.13"]}, "Bader_charges_and_volumes_in_r²SCAN": "Au +0.14 e and 17.2 Å³; O -1.45 e and 11.1 Å³; the perfect host's Al +2.59 e and 3.3 Å³; the perfect host's O -1.73 e and 13.4 Å³", "elastic_dipole_eV": {"r²SCAN": [28.0, 23.9, 24.0, 5.3, 1.0, 3.9], "HSE06": [27.9, 23.6, 23.3, 5.2, 1.3, 3.9], "PBEsol": [25.3, 22.4, 22.4, 4.9, 1.1, 3.6]}, "relaxation_volume_Å3": {"r²SCAN": 20.3, "HSE06": 20.1, "PBEsol": 20.0}, "relaxation_volume_with_the_Fermi_level_at_the_conduction_band_Å3": {"r²SCAN": 27.4, "HSE06": 27.3, "PBEsol": 27.2}}, "saddle": {"charge": 1, "net_spin_μB": 0, "structure_in_r²SCAN": {"point_group_within_0.1_Å": "1", "in_words": "One Au lies between the sites, with 2 O at 1.96 Å and 4 Al at 2.46 to 2.72 Å. One O has 2 Al at 1.80 to 1.87 Å, 1 Au at 1.96 Å and 1 Al at 2.09 Å, and lies 0.51 Å from a site of O, which in the perfect crystal has 3 neighbours at a mean 1.83 Å. The host's other largest moves are Al by 0.68 Å, O by 0.43 Å and O by 0.32 Å.", "nearest_atoms_Å": ["O -0.82 -0.38 0.37", "Au 0.82 0.38 -0.37", "Al -1.41 -0.31 -1.33", "Al -0.72 -1.81 1.57", "O 2.50 1.31 -0.79", "Al -0.77 1.28 1.64", "Al 2.63 1.24 1.07", "Al 2.53 -0.37 -2.15", "O -3.50 -0.29 -0.86"]}, "Bader_charges_and_volumes_in_r²SCAN": "Au +0.17 e and 17.4 Å³; O -1.50 e and 10.9 Å³", "elastic_dipole_eV": {"r²SCAN": [27.0, 27.6, 26.6, 4.6, -1.1, 2.5], "HSE06": [26.7, 27.4, 25.6, 4.6, -0.4, 2.6], "PBEsol": [24.9, 25.9, 25.1, 4.2, -0.7, 2.2]}, "relaxation_volume_Å3": {"r²SCAN": 21.3, "HSE06": 21.0, "PBEsol": 21.3}, "relaxation_volume_with_the_Fermi_level_at_the_conduction_band_Å3": {"r²SCAN": 28.5, "HSE06": 28.3, "PBEsol": 28.4}}, "hop": {"largest_moves_between_its_ends": "Al by (-0.7, 0.1, 0.6) Å", "barrier_eV": {"r²SCAN": 0.41, "HSE06": 0.37, "PBEsol": 0.38}, "migration_dipole_eV": {"r²SCAN": [-0.9, 3.7, 2.5, 4.6, -2.0, 2.5], "HSE06": [-1.1, 3.7, 2.3, 4.6, -1.7, 2.6], "PBEsol": [-0.4, 3.5, 2.7, 4.2, -1.8, 2.2]}, "migration_volume_Å3": {"r²SCAN": 1.1, "HSE06": 0.9, "PBEsol": 1.2}, "slopes_of_the_barrier": {"meV_per_%_of_biaxial_strain": {"(0 0 1)": {"r²SCAN": -11, "HSE06": -11, "PBEsol": -12}}, "meV_per_%_of_strain_under_uniaxial_stress": {"[1 0 0]": {"r²SCAN": 34, "HSE06": 34, "PBEsol": 27}}}, "classical_rates_with_an_assumed_prefactor_of_1e13_per_s": {"at_400_°C": {"log10_of_hops_per_s": {"r²SCAN": 9.9, "HSE06": 10.2, "PBEsol": 10.2}, "factor_at_1_GPa_of_pressure": {"r²SCAN": 0.89, "HSE06": 0.9, "PBEsol": 0.88}, "range_of_the_methods_in_decades": 0.3}}}, "agreement_of_the_methods": "Each of the defect's volumes and slopes has 3 methods. Of the 7 that aren't close to zero, they agree on every sign, and their range is a median 1% of the largest size.", "series_in_r²SCAN": {"hydrostatic_pressure": {"volume_change_%": [-1.5, 0.0, 1.5], "pressure_GPa": [3.14, 0.0, -2.97], "lowest_form": {"mean_distance_from_Au_to_its_2_nearest_O_Å": [1.944, 1.948, 1.952]}, "saddle": {"mean_distance_from_Au_to_its_2_nearest_O_Å": [1.956, 1.96, 1.965]}, "barrier_eV": [0.431, 0.409, 0.39]}, "biaxial_strain_on_(0 0 1)": {"strain_%": [-2.0, -1.0, 0.0, 1.0, 2.0], "stress_GPa": [-8.51, -4.3, 0.0, 4.27, 8.45], "volume_change_per_unit_strain": 1.5, "lowest_form": {"mean_distance_from_Au_to_its_2_nearest_O_Å": [1.935, 1.941, 1.948, 1.955, 1.962]}, "saddle": {"mean_distance_from_Au_to_its_2_nearest_O_Å": [1.948, 1.954, 1.96, 1.967, 1.973]}, "barrier_eV": [0.43, 0.42, 0.409, 0.398, 0.388]}, "uniaxial_stress_along_[1 0 0]": {"strain_%": [-1.0, 0.0, 1.0], "stress_GPa": [-2.09, 0.0, 2.14], "volume_change_per_unit_strain": 0.45, "lowest_form": {"mean_distance_from_Au_to_its_2_nearest_O_Å": [1.945, 1.948, 1.951]}, "saddle": {"mean_distance_from_Au_to_its_2_nearest_O_Å": [1.958, 1.96, 1.964]}, "barrier_eV": [0.378, 0.409, 0.446]}}, "run_times": ["r²SCAN relaxation and search for lower states of the perfect supercell, in the DFT code (190 atoms): 121 s on 8 vCPUs (AMD EPYC).", "r²SCAN relaxation and search for lower states, in the DFT code (191 atoms): 572 s on 8 vCPUs (Intel Xeon Platinum 8124M).", "r²SCAN relaxations and searches for lower states under strain of the perfect supercell, in the DFT code, 3 runs (190 atoms): 175 to 450 s each on 8 vCPUs (AMD EPYC).", "r²SCAN relaxations and searches for lower states under strain, in the DFT code (191 atoms): 1,517 s on 8 vCPUs (AMD EPYC 9755).", "r²SCAN saddle search and search for lower states, in the DFT code (191 atoms): 1,420 s on 8 vCPUs (Intel Xeon 6975P-C).", "r²SCAN saddle searches and searches for lower states under strain, in the DFT code (191 atoms): 2,023 s on 8 vCPUs (Intel Xeon 6975P-C).", "HSE06 relaxation and search for lower states of the perfect supercell, in the DFT code (190 atoms): 25 s on one H200.", "HSE06 relaxation and search for lower states, in the DFT code (191 atoms): 29 s on one H100.", "HSE06 saddle search and search for lower states, in the DFT code (191 atoms): 30 s on one H100.", "PBEsol relaxation and search for lower states of the perfect supercell, in the DFT code (190 atoms): 55 s on 8 vCPUs (AMD EPYC).", "PBEsol relaxation and search for lower states, in the DFT code (191 atoms): 112 s on 8 vCPUs (Intel Xeon 6975P-C).", "PBEsol saddle search and search for lower states, in the DFT code (191 atoms): 146 s on 8 vCPUs (AMD EPYC 9755)."]}